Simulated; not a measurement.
{"formula": "MoRu3P2", "space_group": "Pmc2_1", "property": "plasma frequency and Fermi velocity", "method": {"name": "r²SCAN", "program": "The DFT code and BoltzTraP2 26.3.1", "known_error": "In our tests on 28 metals, its plasma frequencies missed the measured ones by 13% in the median and were mostly too high, most of all in the magnets Fe and FeSn, at 1.7 and 2.6 times the measured."}, "notes": ["BoltzTraP2 interpolated the bands from 1480 irreducible k-points. The sums over the Fermi surface are at 300 K, without spin–orbit coupling. The plasma frequency is Drude's, unscreened. All electrons are taken to have one mean free path λ, which isn't calculated. Correlations that make electrons heavier are left out."], "structure": {"cell": {"a": 3.893, "b": 6.818, "c": 6.002}, "sites": [["Mo", "2a", 0, 0.0879, 0], ["Ru", "2a", 0, 0.3243, 0.3815], ["Ru", "2b", 0.5, 0.1804, 0.665], ["Ru", "2b", 0.5, 0.4055, 0.0533], ["P", "2a", 0, 0.3614, 0.7671], ["P", "2b", 0.5, 0.137, 0.2838]], "relaxed_in": "r²SCAN", "starting_structure": "a calculated one from the Alexandria database"}, "values": {"plasma_frequency_eV": 1.81, "rms_fermi_velocity_1e5_m_per_s": 2.23, "resistivity_times_mean_free_path_1e-16_ohm_m2": 35.4, "lowest_plasma_frequency_eV": 1.32, "highest_plasma_frequency_eV": 2.16, "resistivity_times_mean_free_path_along_best_axis_1e-16_ohm_m2": 26.5, "resistivity_times_mean_free_path_along_worst_axis_1e-16_ohm_m2": 70.2}, "ground_state": {"method": "r²SCAN", "program": "dft", "energy_above_hull_meV_per_atom": 0, "magnetic_order": "none"}, "notes_on_the_results": {"notes": ["The plasma frequency is 2.16 eV along a, 1.86 along c and 1.32 along b, with a root mean square of 1.81. On their own k-mesh, these sums have 0.33 states per eV and atom at the Fermi level.", "The resistivity times λ is 26.5 × 10⁻¹⁶ Ω m² along a, 30.5 along c and 70.2 along b, with a harmonic mean of 35.4."]}, "run_times": {"this_property": ["r²SCAN single point with band energies, 8 runs (12 atoms, 280 k-points): from 12 s (bands at 90 k-points) to 34 s (bands at 320 k-points) on 16 vCPUs (AMD EPYC), summing to 3.3 min.", "BoltzTraP2, band interpolation and Boltzmann transport, 4 runs (12 atoms, 6 bands): from 2 s (90 irreducible k-points) to 12 s (1,480 irreducible k-points) on 4 vCPUs (AMD EPYC), summing to 21 s.", "Together these used 55 vCPU-minutes."]}}